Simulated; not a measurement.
{"formula": "Pd2AsO6", "space_group": "P4_2/mnm", "property": "relaxed structure and formation energy", "method": {"name": "r²SCAN", "program": "dft", "known_error": "On oxides and halides in our tests, it missed measured formation enthalpies by 0.07 eV per atom and volumes by 1% on average. Its competing phases and elements may have used any of our builds. Put on one zero, their energies agreed within 0.13 meV per atom in nine of ten, but about one magnetic run in fifty ended in another state."}, "notes": ["A learned potential took the relaxation's first steps, and DFT finished it. No distortion of lower symmetry was looked for, except any that an order of spins or orbitals brings, so the crystal may be unstable against one.", "The hull is built from a list of measured and predicted phases of these elements, in the same method. Most of those were relaxed by a learned potential and then loosely by DFT, which in a few left the potential's cell as it was.", "In our tests the cohesive energies of 22 transition metals missed by 0.4 eV per atom on average, and a compound carries its elements' errors in proportion.", "The states at the Fermi level are averaged over about 0.1 eV.", "A label such as O1 counts that element's sites, in the structure's order.", "The formation energy is relative to fcc Pd (ferromagnetic in r²SCAN, unlike the real metal; the moments lower that metal by about 10 meV per Pd atom), black As (not its usual form) and O₂ molecules.", "Our list of phases has no other structure of this formula, so none was compared."], "values": {"formation_energy_eV_per_atom": -0.739, "energy_above_hull_meV_per_atom": 31, "cohesive_energy_eV_per_atom": 3.86, "band_gap_eV": 0.0, "states_at_fermi_level_per_eV_per_atom": 0.18, "unenhanced_sommerfeld_coefficient_mJ_per_K2_per_mol_of_atoms": 0.42, "density_g_per_cm3": 6.81, "volume_Å3_per_atom": 10.4, "magnetic_order": "none", "dimensions_of_bonding": 3, "is_polar": false, "nearest_neighbours_Å": {"As–O": 1.86, "Pd–O": 2.0}, "neighbours": {"Pd": "6 O (2 at 2.00 and 4 at 2.01 Å) [PdO₆ octahedron, angles 74 to 102°]", "As": "6 O (4 at 1.86 and 2 at 1.89 Å) [AsO₆ octahedron, angles 80 to 100°]", "O1": "1 As at 1.89 Å and 2 Pd at 2.01 Å", "O2": "1 As at 1.86 Å and 2 Pd at 2.00 and 2.01 Å"}, "shortest_distances_of_other_pairs_Å": {"Pd–Pd": 3.04}, "lowest_mixture_of_other_formulas": [{"formula": "PdO2", "space_group": "Pnnm", "share_of_atoms": 0.5, "formation_energy_eV_per_atom": -0.449, "structure_is_by_analogy": true}, {"formula": "PdAs2O6", "space_group": "P-31m", "share_of_atoms": 0.5, "formation_energy_eV_per_atom": -1.092, "structure_is_from": "the Materials Project"}], "energy_above_that_mixture_meV_per_atom": 31}, "structure": {"cell": {"a": 4.54, "c": 9.081}, "sites": [["Pd", "4e", 0, 0, 0.3324], ["As", "2a", 0, 0, 0], ["O", "4f", 0.2945, 0.2945, 0], ["O", "8j", 0.3128, 0.3128, 0.3435]], "relaxed_in": "r²SCAN", "before_relaxation": {"source": "a calculated one from the Alexandria database", "space_group": "P4_2/mnm", "cell": {"a": 4.607, "c": 9.238}, "sites": [["Pd", "4e", 0, 0, 0.3324], ["As", "2a", 0, 0, 0], ["O", "4f", 0.2958, 0.2958, 0], ["O", "8j", 0.3128, 0.3128, 0.3431]]}}, "notes_on_the_results": {"notes": ["Through its 6 O, Pd shares edges with 1 Pd and 1 As, and corners with 4 Pd (Pd–O–Pd 124°) and 4 As. Through its 6 O, As shares edges with 2 Pd, and corners with 8 Pd.", "The relaxed crystal is itself among the listed phases, one from Alexandria.", "No lower state came from starting with parallel or opposed spins.", "Its electrons could fill whole bands, but these overlap the next by at least 1.15 eV."]}, "run_times": {"relaxation_and_ground_state": ["The learned potential PET-MAD, first guess at the structure, which DFT may not use (18 atoms): 19 s on 4 vCPUs (AMD EPYC).", "r²SCAN single point, 7 runs (18 atoms): from 8 s (150 k-points, light settings) to 24 s (150 k-points, spin-polarised, light settings) on 4 vCPUs (AMD EPYC), summing to 1.8 min.", "r²SCAN single point, 3 runs (spin-polarised, light settings): from 8 s (18 atoms, 150 k-points) to 14 s (36 atoms, 75 k-points) on 16 vCPUs (AMD EPYC), summing to 34 s.", "r²SCAN relaxation, 2 runs (18 atoms): 12 s (192 k-points, 7 steps) and 18 s (486 k-points, 5 steps) on 16 vCPUs (AMD EPYC).", "r²SCAN single point with band energies (18 atoms, 216 k-points, bands at 121 k-points): 11 s on 16 vCPUs (AMD EPYC).", "Together these used 29 vCPU-minutes."]}}